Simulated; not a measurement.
{"series": "Wet etching by HF, with 3 further water molecules: Ge(SiH₃)–H, with H or OH on the centre", "what_changes": "the number of OH groups on the centre", "about": "These values are gathered from the members' own records, and the series may have further members that aren't given here. A pair of members is compared in the methods that have both. The methods disagree on it if two put it in opposite orders, each by more than any stated margin, and it's otherwise too close to tell if one is within that margin. Signs are counted likewise. A percentage is null where the mean size is within the margin. Agreement between methods doesn't show that they're right.", "quantities": [{"quantity": "the free-energy barrier at 25 °C, in kJ/mol, as the largest rise from the separate reactants, their complex or an intermediate", "methods_and_checks": ["Each cluster is a free molecule, whose name gives the bond that breaks after a dash, or as atoms 1 and 2 of its SMILES, and one step's rate isn't a film's etch rate. The functionals' values are def2-TZVPD single points by PySCF 2.15.1, in SMD water unless another continuum is named, on B3LYP-D4's structures, which a learned potential proposed, and with B3LYP-D4's vibrations. Any CCSD(T) is Psi4 1.11's DLPNO, with MP2's correction to the basis limit and ωB97M-V's solvation. The separate reactants are the cluster alone, and the etchant with its waters, each at 1 mol/L but for water, which is pure. Every method's barrier is along the path whose top is the lowest found by ωB97M-V, though it may start from a minimum beside that path, and every method's highest free energy is on that same path, which needn't be the lowest by the other methods. These calculations missed their check against measurements. ωB97M-V's barriers are 13 kJ/mol (17%) off on average for molecules in water, and order 49 of 53 clearly different pairs rightly, but its differences are about as far off as the measured ones are large. Against films' etch rates it's 27 kJ/mol (30%) off for Si, Ge and their compounds, and 44 (54%) too low for metals' oxides. It orders only 24 of 35 clear pairs of films rightly, and wrongly makes nitride faster than silica in dilute HF, and Ge slower than Si in H₂O₂."], "members": [{"member": "GeH₂(SiH₃)–H", "note": "Direct.", "ωB97M-V": 146.3, "PBE0-D3(BJ)": 141.8, "r²SCAN-D4": 130.1, "LC-ωPBE-D3(BJ)": 149.0, "CCSD(T)": 167.0, "ωB97M-V in C-PCM": 155.1}, {"member": "GeH(SiH₃)(OH)–H", "note": "Associative.", "ωB97M-V": 128.1, "PBE0-D3(BJ)": 118.5, "r²SCAN-D4": 105.4, "LC-ωPBE-D3(BJ)": 130.8, "CCSD(T)": 147.9, "ωB97M-V in C-PCM": 132.2}, {"member": "Ge(SiH₃)(OH)₂–H", "note": "Direct. Its record lists a doubt.", "ωB97M-V": 115.5, "PBE0-D3(BJ)": 106.0, "r²SCAN-D4": 88.5, "LC-ωPBE-D3(BJ)": 121.1, "CCSD(T)": 132.7, "ωB97M-V in C-PCM": 110.6}], "agreement": {"margin": 4.0, "all methods": {"on_each_member's_sign": {"agree": 3, "disagree": 0}, "on_each_pair's_order": {"agree": 3, "disagree": 0}}, "PBE0-D3(BJ) against ωB97M-V": {"on_each_member's_sign": {"agree": 3, "disagree": 0}, "on_each_pair's_order": {"agree": 3, "disagree": 0}, "mean_difference": -7.87, "mean_absolute_difference_as_percent_of_the_mean_size": 6.1, "mean_absolute_difference_in_changes_between_members_as_percent_of_their_mean_size": 16.6}, "r²SCAN-D4 against ωB97M-V": {"on_each_member's_sign": {"agree": 3, "disagree": 0}, "on_each_pair's_order": {"agree": 3, "disagree": 0}, "mean_difference": -22.0, "mean_absolute_difference_as_percent_of_the_mean_size": 16.9, "mean_absolute_difference_in_changes_between_members_as_percent_of_their_mean_size": 35.1}, "LC-ωPBE-D3(BJ) against ωB97M-V": {"on_each_member's_sign": {"agree": 3, "disagree": 0}, "on_each_pair's_order": {"agree": 3, "disagree": 0}, "mean_difference": 3.67, "mean_absolute_difference_as_percent_of_the_mean_size": 2.8, "mean_absolute_difference_in_changes_between_members_as_percent_of_their_mean_size": 9.4}, "CCSD(T) against ωB97M-V": {"on_each_member's_sign": {"agree": 3, "disagree": 0}, "on_each_pair's_order": {"agree": 3, "disagree": 0}, "mean_difference": 19.2, "mean_absolute_difference_as_percent_of_the_mean_size": 14.8, "mean_absolute_difference_in_changes_between_members_as_percent_of_their_mean_size": 11.4}, "ωB97M-V in C-PCM against ωB97M-V": {"on_each_member's_sign": {"agree": 3, "disagree": 0}, "on_each_pair's_order": {"agree": 3, "disagree": 0}, "mean_difference": 2.67, "mean_absolute_difference_as_percent_of_the_mean_size": 4.6, "mean_absolute_difference_in_changes_between_members_as_percent_of_their_mean_size": 44.5}}}, {"quantity": "the path's highest free energy above the separate reactants at 25 °C, in kJ/mol", "methods_and_checks": ["Each cluster is a free molecule, whose name gives the bond that breaks after a dash, or as atoms 1 and 2 of its SMILES, and one step's rate isn't a film's etch rate. The functionals' values are def2-TZVPD single points by PySCF 2.15.1, in SMD water unless another continuum is named, on B3LYP-D4's structures, which a learned potential proposed, and with B3LYP-D4's vibrations. Any CCSD(T) is Psi4 1.11's DLPNO, with MP2's correction to the basis limit and ωB97M-V's solvation. The separate reactants are the cluster alone, and the etchant with its waters, each at 1 mol/L but for water, which is pure. Every method's barrier is along the path whose top is the lowest found by ωB97M-V, though it may start from a minimum beside that path, and every method's highest free energy is on that same path, which needn't be the lowest by the other methods. These calculations missed their check against measurements. ωB97M-V's barriers are 13 kJ/mol (17%) off on average for molecules in water, and order 49 of 53 clearly different pairs rightly, but its differences are about as far off as the measured ones are large. Against films' etch rates it's 27 kJ/mol (30%) off for Si, Ge and their compounds, and 44 (54%) too low for metals' oxides. It orders only 24 of 35 clear pairs of films rightly, and wrongly makes nitride faster than silica in dilute HF, and Ge slower than Si in H₂O₂."], "members": [{"member": "GeH₂(SiH₃)–H", "ωB97M-V": 146.3, "PBE0-D3(BJ)": 141.8, "r²SCAN-D4": 130.1, "LC-ωPBE-D3(BJ)": 149.0, "CCSD(T)": 167.0, "ωB97M-V in C-PCM": 155.1}, {"member": "GeH(SiH₃)(OH)–H", "ωB97M-V": 128.1, "PBE0-D3(BJ)": 118.5, "r²SCAN-D4": 105.4, "LC-ωPBE-D3(BJ)": 130.8, "CCSD(T)": 147.9, "ωB97M-V in C-PCM": 132.2}, {"member": "Ge(SiH₃)(OH)₂–H", "ωB97M-V": 115.5, "PBE0-D3(BJ)": 106.0, "r²SCAN-D4": 88.5, "LC-ωPBE-D3(BJ)": 121.1, "CCSD(T)": 132.7, "ωB97M-V in C-PCM": 110.6}], "agreement": {"margin": 4.0, "all methods": {"on_each_member's_sign": {"agree": 3, "disagree": 0}, "on_each_pair's_order": {"agree": 3, "disagree": 0}}, "PBE0-D3(BJ) against ωB97M-V": {"on_each_member's_sign": {"agree": 3, "disagree": 0}, "on_each_pair's_order": {"agree": 3, "disagree": 0}, "mean_difference": -7.87, "mean_absolute_difference_as_percent_of_the_mean_size": 6.1, "mean_absolute_difference_in_changes_between_members_as_percent_of_their_mean_size": 16.6}, "r²SCAN-D4 against ωB97M-V": {"on_each_member's_sign": {"agree": 3, "disagree": 0}, "on_each_pair's_order": {"agree": 3, "disagree": 0}, "mean_difference": -22.0, "mean_absolute_difference_as_percent_of_the_mean_size": 16.9, "mean_absolute_difference_in_changes_between_members_as_percent_of_their_mean_size": 35.1}, "LC-ωPBE-D3(BJ) against ωB97M-V": {"on_each_member's_sign": {"agree": 3, "disagree": 0}, "on_each_pair's_order": {"agree": 3, "disagree": 0}, "mean_difference": 3.67, "mean_absolute_difference_as_percent_of_the_mean_size": 2.8, "mean_absolute_difference_in_changes_between_members_as_percent_of_their_mean_size": 9.4}, "CCSD(T) against ωB97M-V": {"on_each_member's_sign": {"agree": 3, "disagree": 0}, "on_each_pair's_order": {"agree": 3, "disagree": 0}, "mean_difference": 19.2, "mean_absolute_difference_as_percent_of_the_mean_size": 14.8, "mean_absolute_difference_in_changes_between_members_as_percent_of_their_mean_size": 11.4}, "ωB97M-V in C-PCM against ωB97M-V": {"on_each_member's_sign": {"agree": 3, "disagree": 0}, "on_each_pair's_order": {"agree": 3, "disagree": 0}, "mean_difference": 2.67, "mean_absolute_difference_as_percent_of_the_mean_size": 4.6, "mean_absolute_difference_in_changes_between_members_as_percent_of_their_mean_size": 44.5}}}, {"quantity": "the free energy of the whole reaction with the neutral reagent, between separate molecules with no explicit water at 25 °C, in kJ/mol", "methods_and_checks": ["Each cluster is a free molecule, whose name gives the bond that breaks after a dash, or as atoms 1 and 2 of its SMILES, and one step's rate isn't a film's etch rate. The functionals' values are def2-TZVPD single points by PySCF 2.15.1, in SMD water unless another continuum is named, on B3LYP-D4's structures, which a learned potential proposed, and with B3LYP-D4's vibrations. Any CCSD(T) is Psi4 1.11's DLPNO, with MP2's correction to the basis limit and ωB97M-V's solvation. The separate reactants are the cluster alone, and the etchant with its waters, each at 1 mol/L but for water, which is pure.", "Against eight measured equilibria, ωB97M-V's net reactions are 28 kJ/mol (109%) too favourable for the four in which HF replaces a borate's OH, and 6 (47%) off on average for the rest.", "Against the NBS tables (Wagman et al., J. Phys. Chem. Ref. Data 11, Suppl. 2, 1982), ωB97M-V in SMD hydrates a lone HF 14 kJ/mol (43%) too weakly, and a water 4 kJ/mol (16%) too strongly, which by itself makes the side with HF too high."], "members": [{"member": "GeH₂(SiH₃)–H", "ωB97M-V": -25.3, "PBE0-D3(BJ)": -16.9, "r²SCAN-D4": -29.1, "LC-ωPBE-D3(BJ)": -20.6, "CCSD(T)": -17.2, "ωB97M-V in C-PCM": -25.4}, {"member": "GeH(SiH₃)(OH)–H", "ωB97M-V": -51.6, "PBE0-D3(BJ)": -43.9, "r²SCAN-D4": -58.6, "LC-ωPBE-D3(BJ)": -46.9, "CCSD(T)": -44.7, "ωB97M-V in C-PCM": -53.5}, {"member": "Ge(SiH₃)(OH)₂–H", "ωB97M-V": -56.1, "PBE0-D3(BJ)": -49.0, "r²SCAN-D4": -65.3, "LC-ωPBE-D3(BJ)": -51.3, "CCSD(T)": -50.6, "ωB97M-V in C-PCM": -59.8}], "agreement": {"margin": 4.0, "all methods": {"on_each_member's_sign": {"agree": 3, "disagree": 0}, "on_each_pair's_order": {"agree": 3, "disagree": 0}}, "PBE0-D3(BJ) against ωB97M-V": {"on_each_member's_sign": {"agree": 3, "disagree": 0}, "on_each_pair's_order": {"agree": 3, "disagree": 0}, "mean_difference": 7.73, "mean_absolute_difference_as_percent_of_the_mean_size": 17.4, "mean_absolute_difference_in_changes_between_members_as_percent_of_their_mean_size": 4.2}, "r²SCAN-D4 against ωB97M-V": {"on_each_member's_sign": {"agree": 3, "disagree": 0}, "on_each_pair's_order": {"agree": 3, "disagree": 0}, "mean_difference": -6.67, "mean_absolute_difference_as_percent_of_the_mean_size": 15.0, "mean_absolute_difference_in_changes_between_members_as_percent_of_their_mean_size": 17.5}, "LC-ωPBE-D3(BJ) against ωB97M-V": {"on_each_member's_sign": {"agree": 3, "disagree": 0}, "on_each_pair's_order": {"agree": 3, "disagree": 0}, "mean_difference": 4.73, "mean_absolute_difference_as_percent_of_the_mean_size": 10.7, "mean_absolute_difference_in_changes_between_members_as_percent_of_their_mean_size": 0.3}, "CCSD(T) against ωB97M-V": {"on_each_member's_sign": {"agree": 3, "disagree": 0}, "on_each_pair's_order": {"agree": 3, "disagree": 0}, "mean_difference": 6.83, "mean_absolute_difference_as_percent_of_the_mean_size": 15.4, "mean_absolute_difference_in_changes_between_members_as_percent_of_their_mean_size": 8.4}, "ωB97M-V in C-PCM against ωB97M-V": {"on_each_member's_sign": {"agree": 3, "disagree": 0}, "on_each_pair's_order": {"agree": 3, "disagree": 0}, "mean_difference": -1.9, "mean_absolute_difference_as_percent_of_the_mean_size": 4.3, "mean_absolute_difference_in_changes_between_members_as_percent_of_their_mean_size": 11.7}}}]}